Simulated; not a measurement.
{"formula": "TaFeCoAl", "space_group": "F-43m", "property": "magnetic moments under pressure", "method": {"name": "r²SCAN, from cells of slightly less and more volume with the shape and atoms relaxed, at 0 K", "program": "dft", "known_error": "In our tests of r²SCAN on three strongly magnetic metals, the net moment's fall with pressure was within 12% of the measured one in two of them, but three times too small in YFe₂, and in 29 crystals whose d ln m/d ln V was 1 or more, another meta-GGA found no magnetic order in half, and typically differed by a factor of two in the rest."}, "notes": ["The values leave out spin–orbit coupling.", "The remaining notes are on the crystal's structure and ground state.", "r²SCAN puts the magnetic metals Cr, Fe and Co too low in energy beside many of their compounds, so one that has been made can seem unstable, most of all where that element is among its competing phases.", "r²SCAN can give a metal moments that are too large, or that the real one lacks, and can choose the wrong order."], "caution": "The crystal's structure or ground state is in some doubt; see the notes after the results.", "structure": {"cell": {"a": 5.928}, "sites": [["Ta", "4a", 0, 0, 0], ["Fe", "4c", 0.25, 0.25, 0.25], ["Co", "4d", 0.75, 0.75, 0.75], ["Al", "4b", 0.5, 0.5, 0.5]], "relaxed_in": "r²SCAN", "starting_structure": "a calculated one from the Open Quantum Materials Database"}, "values": {"log_moment_slope_with_log_volume": 2.36, "hydrostatic_bulk_modulus_GPa": 194}, "ground_state": {"method": "r²SCAN", "program": "dft", "energy_above_hull_meV_per_atom": 15, "magnetic_order": "antiferromagnetic"}, "notes_on_the_results": {"notes": ["With 2% less and more volume (steps of 0.02 in ln V), and the shape and atoms relaxed, in the same magnetic order, the pressure changes by +4.07 and −3.69 GPa, which is a bulk modulus of 194 GPa.", "The integral of the spin density's size, which is 0.74 μB per atom, changes by −4.62% when squeezed and by +4.80% when stretched, so d ln m/d ln V is 2.36.", "The remaining notes are on the crystal's structure and ground state.", "In its magnetic order, a distortion strains the crystal by up to 2.2%, which is averaged out in the structure that is given."]}, "run_times": {"this_property": ["r²SCAN relaxation in a fixed cell, 5 runs (8 atoms, 864 k-points, spin-polarised, 1 step): 18 to 43 s each on 16 vCPUs (Intel Xeon), summing to 2.5 min."]}}